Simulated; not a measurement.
{"material": "amorphous SiO₂/largely crystalline HfO₂ with an oxide layer of 50% Cs and 50% Tl", "family": "dipole layers between amorphous silica and largely crystalline hafnia", "design": {"dopant": "Tl", "codopant": "Cs", "share": 50}, "added_cations_1e14_per_cm2": {"Cs": 3.63, "Tl": 3.63}, "method": "Learned potentials made this structure. NEP89 quenched the two films, and PET-MAD relaxed them, and then, with every mass set to 25 u, melted the middle of the stack at 5000 K, held it at 3200 K for 4.5 ps, cooled it to 1400 K in 9 ps and then to 100 K, and relaxed it. r²SCAN at 500 eV (PAW, Γ point, dipole correction) then relaxed it for up to 12 steps, towards 0.12 eV/Å. Atoms tagged 0 stayed where the potentials put them, and those tagged 2 moved as one body. The undoped stacks' and crystalline oxides' values were calculated beforehand in the DFT code, with the same PAW files. A threshold shift is the vacuum step of a blank, which is the same stack with a layer of HfO₂, less this stack's.", "check_against_measurements": "This method missed its check: for six elements, differences between mean shifts were 0.32 V off, where 0.25 was allowed and predicting no change gives 0.44. That supports a large change's direction, and not its size. The other quantities are unchecked. No measured shift was compared for Cs. No measured shift was compared for Tl.", "limits": "There is no silicon channel, gate metal or fixed charge, and the layer was put at the interface by hand. The potentials have no explicit long-range electrostatics. PET-MAD's energies favour large dipoles more than r²SCAN's do, so it probably exaggerates differences between layers. The slab's free faces can set its gap. The melt's height is fixed by an assumed volume for each oxide, which the added thickness mostly repeats.", "note": "This is one small glass. Its step scatters from glass to glass by 0.6 to 1.2 V, depending on the layer, so only the mean of many is a prediction. A state's shares are as the DFT code divides it among the atoms, and another division would give other shares.", "zero_of_the_shifts": "The blank only adds HfO₂ to HfO₂, which should shift nothing, yet its vacuum step lies 0.26 ± 0.05 V from that of the stack with no layer, for an unknown cause. So the zero of these shifts is unsure by about that much, and those from the blank were mostly more negative than the measured ones.", "threshold_shift_of_all_cells_V": {"mean": -1.722, "standard_error": 0.103, "cells": 122, "mean_from_the_stack_with_no_layer": -1.457}, "r2SCAN": {"vacuum_step_hafnia_less_silica_eV": 0.096, "slab_gap_eV": 3.482, "highest_filled_state_shares": {"Si": 0.04, "O": 0.77, "Hf": 0.02, "Tl": 0.17, "Cs": 0.01}, "lowest_empty_state_shares": {"Si": 0.17, "O": 0.51, "Hf": 0.01, "Tl": 0.25, "Cs": 0.04}, "threshold_shift_V": -1.622, "largest_force_left_eV_per_angstrom": 0.072, "dopants": {"Cs": {"effective_coordination_number": 4.48, "oxygen_bond_angstrom": 3.035, "share_of_its_oxygens_on_Si": 0.5, "share_of_its_oxygens_on_Hf": 0.5}, "Tl": {"effective_coordination_number": 2.77, "oxygen_bond_angstrom": 2.475, "share_of_its_oxygens_on_Si": 0.0, "share_of_its_oxygens_on_Hf": 1.0}}, "Si_O_Si_bridges": 46, "oxygens_on_one_Si": 3, "O_O_bonds": 0}, "structure_from_the_learned_potentials": {"cell_angstrom": [10.5, 10.5, 30.0], "elements": "Si Si O O Si O Si O Si Si O O O O O O Si O O Si O O Si O O O O O Si O O O O Si O O Si Si O O Si O Si Si O O Si Si O O O O O O Si O O O O O O O Si O O Si O Si Si O O Si O O O Hf Hf O Hf Hf O Hf Hf O O O O O O Hf O O O O O O O O O Hf Hf O O O Hf Hf O O O Hf O O O O Hf O Hf O O Hf Hf O Hf Hf Hf Hf O O O O O Hf O Hf O O O O O Hf O O O Hf Tl Tl Cs O O Cs O Cs Tl Cs Tl O", "tags": "101011110001111000100001101100000001100111100011101010011100011000010001112212221112122122111221222121121112122221211122121121211122221121211122111111111111", "positions_angstrom": [[1.086, 4.248, 11.637], [3.743, 7.962, 6.24], [1.342, 8.529, 12.25], [6.683, 7.696, 8.135], [1.728, 7.235, 11.422], [1.243, 7.605, 9.799], [5.945, 9.708, 12.268], [2.689, 5.574, 9.267], [7.82, 4.75, 7.293], [2.595, 2.684, 7.57], [5.491, 1.182, 6.407], [2.412, 1.387, 12.608], [3.344, 7.1, 11.336], [7.223, 10.082, 13.056], [5.921, 9.91, 10.604], [7.615, 5.301, 8.812], [2.109, 6.927, 8.55], [10.08, 1.79, 8.406], [5.986, 6.682, 10.55], [6.416, 6.373, 9.02], [4.412, 10.348, 8.369], [3.906, 3.559, 7.889], [4.159, 0.345, 6.832], [9.577, 8.34, 13.535], [5.445, 8.132, 12.586], [9.396, 4.462, 7.13], [4.621, 0.046, 12.807], [4.699, 2.762, 12.679], [6.806, 7.455, 6.524], [1.114, 6.364, 7.418], [6.284, 1.548, 8.903], [2.072, 2.208, 9.006], [2.573, 7.153, 5.388], [4.028, 4.717, 9.01], [5.128, 5.672, 8.357], [0.422, 3.809, 10.199], [9.72, 8.013, 9.771], [6.64, 1.864, 7.338], [7.368, 5.939, 6.268], [2.66, 4.059, 11.836], [0.825, 1.495, 12.341], [4.19, 1.324, 10.572], [10.282, 9.186, 12.453], [9.496, 8.738, 6.596], [3.752, 9.564, 5.94], [1.523, 3.654, 6.896], [3.962, 1.348, 12.181], [0.575, 2.288, 9.558], [4.708, 4.14, 10.36], [0.493, 5.216, 5.2], [4.891, 5.457, 12.597], [6.892, 3.44, 7.06], [0.426, 3.103, 12.658], [9.544, 8.254, 8.157], [1.056, 6.641, 5.826], [9.116, 6.735, 10.36], [9.831, 9.25, 10.821], [0.443, 1.286, 10.789], [3.296, 7.754, 7.805], [2.926, 1.389, 6.679], [8.011, 1.134, 6.94], [0.069, 0.257, 13.037], [4.252, 4.111, 11.907], [10.473, 7.84, 5.643], [5.292, 7.533, 5.908], [9.605, 1.288, 6.912], [10.063, 10.273, 6.53], [5.234, 0.506, 9.62], [0.107, 3.94, 6.192], [7.954, 8.522, 6.053], [10.096, 2.412, 5.804], [4.907, 6.891, 11.75], [0.762, 7.744, 19.038], [5.945, 9.238, 21.196], [1.963, 3.97, 22.983], [8.682, 0.469, 24.365], [4.088, 0.765, 17.505], [4.681, 7.475, 22.789], [3.436, 0.471, 24.374], [6.097, 2.221, 23.264], [2.625, 2.141, 17.378], [4.547, 0.202, 20.737], [4.433, 4.28, 20.686], [9.933, 3.973, 22.778], [2.974, 0.775, 19.68], [9.932, 0.472, 22.782], [4.732, 2.225, 24.741], [4.644, 0.171, 15.748], [4.682, 0.475, 22.786], [0.849, 5.721, 23.264], [8.492, 2.285, 20.965], [5.957, 5.762, 21.204], [0.407, 0.475, 19.044], [9.931, 7.472, 22.779], [1.962, 7.473, 22.984], [7.625, 9.238, 17.021], [9.98, 2.224, 24.738], [7.54, 9.222, 24.788], [7.539, 5.717, 24.793], [10.064, 7.441, 20.628], [6.097, 9.221, 23.266], [5.549, 2.13, 20.948], [0.278, 3.796, 18.873], [2.289, 2.222, 24.8], [9.698, 3.975, 20.565], [1.82, 9.445, 19.36], [3.559, 6.041, 20.197], [2.29, 9.222, 24.799], [5.746, 2.011, 17.679], [3.434, 7.472, 24.376], [7.211, 0.471, 22.973], [4.682, 3.979, 22.789], [1.962, 0.472, 22.986], [2.761, 9.571, 17.594], [0.849, 2.221, 23.268], [8.039, 0.684, 19.117], [7.101, 5.613, 18.946], [3.404, 8.922, 20.561], [9.981, 9.218, 24.739], [8.686, 7.468, 24.365], [1.6, 2.284, 19.111], [7.538, 2.219, 24.787], [9.563, 0.545, 20.61], [7.179, 9.315, 18.84], [0.848, 9.221, 23.267], [4.857, 7.462, 20.676], [7.212, 3.971, 22.974], [7.459, 5.601, 17.079], [5.392, 10.354, 18.949], [2.862, 3.427, 20.046], [7.208, 7.469, 22.981], [3.434, 3.971, 24.375], [9.98, 5.719, 24.736], [8.685, 3.969, 24.363], [5.634, 4.206, 19.111], [0.527, 2.203, 21.06], [4.731, 5.722, 24.75], [8.73, 8.987, 20.186], [2.288, 5.722, 24.795], [6.854, 2.308, 19.32], [6.135, 7.465, 19.078], [8.731, 5.974, 20.111], [4.733, 9.224, 24.745], [6.094, 5.719, 23.272], [3.482, 8.76, 15.299], [6.982, 0.75, 15.382], [7.387, 7.418, 14.857], [0.608, 9.309, 21.172], [0.945, 5.857, 11.865], [4.748, 4.191, 16.119], [0.512, 5.657, 21.179], [10.333, 9.857, 16.144], [2.002, 5.755, 18.3], [8.1, 4.594, 11.699], [9.175, 3.949, 16.712], [8.176, 3.77, 18.998]]}, "structure_after_r2SCAN": {"cell_angstrom": [10.5, 10.5, 30.0], "elements": "Si Si O O Si O Si O Si Si O O O O O O Si O O Si O O Si O O O O O Si O O O O Si O O Si Si O O Si O Si Si O O Si Si O O O O O O Si O O O O O O O Si O O Si O Si Si O O Si O O O Hf Hf O Hf Hf O Hf Hf O O O O O O Hf O O O O O O O O O Hf Hf O O O Hf Hf O O O Hf O O O O Hf O Hf O O Hf Hf O Hf Hf Hf Hf O O O O O Hf O Hf O O O O O Hf O O O Hf Tl Tl Cs O O Cs O Cs Tl Cs Tl O", "tags": "101011110001111000100001101100000001100111100011101010011100011000010001112212221112122122111221222121121112122221211122121121211122221121211122111111111111", "positions_angstrom": [[1.084, 4.238, 11.632], [3.743, 7.962, 6.24], [1.304, 8.528, 12.25], [6.683, 7.696, 8.135], [1.726, 7.246, 11.425], [1.241, 7.609, 9.791], [5.978, 9.742, 12.244], [2.686, 5.575, 9.256], [7.82, 4.75, 7.293], [2.595, 2.684, 7.57], [5.491, 1.182, 6.407], [2.405, 1.355, 12.622], [3.343, 7.151, 11.329], [7.273, 10.179, 12.958], [5.902, 9.899, 10.577], [7.615, 5.301, 8.812], [2.109, 6.927, 8.55], [10.08, 1.79, 8.406], [5.97, 6.705, 10.539], [6.416, 6.373, 9.02], [4.412, 10.348, 8.369], [3.906, 3.559, 7.889], [4.159, 0.345, 6.832], [9.486, 8.262, 13.422], [5.492, 8.148, 12.581], [9.396, 4.462, 7.13], [4.646, 0.05, 12.819], [4.681, 2.767, 12.681], [6.806, 7.455, 6.524], [1.114, 6.364, 7.418], [6.284, 1.548, 8.903], [2.072, 2.208, 9.006], [2.573, 7.153, 5.388], [4.028, 4.717, 9.01], [5.128, 5.672, 8.357], [0.442, 3.814, 10.188], [9.741, 8.025, 9.763], [6.64, 1.864, 7.338], [7.368, 5.939, 6.268], [2.659, 4.076, 11.849], [0.821, 1.483, 12.341], [4.177, 1.315, 10.583], [10.245, 9.187, 12.432], [9.496, 8.738, 6.596], [3.752, 9.564, 5.94], [1.523, 3.654, 6.896], [3.962, 1.345, 12.202], [0.574, 2.294, 9.564], [4.687, 4.138, 10.359], [0.493, 5.216, 5.2], [4.867, 5.486, 12.59], [6.892, 3.44, 7.06], [0.437, 3.094, 12.659], [9.544, 8.254, 8.157], [1.056, 6.641, 5.826], [9.129, 6.749, 10.339], [9.834, 9.276, 10.788], [0.479, 1.277, 10.781], [3.296, 7.754, 7.805], [2.926, 1.389, 6.679], [8.011, 1.134, 6.94], [0.039, 0.245, 13.025], [4.256, 4.118, 11.91], [10.473, 7.84, 5.643], [5.292, 7.533, 5.908], [9.605, 1.288, 6.912], [10.063, 10.273, 6.53], [5.226, 0.516, 9.626], [0.107, 3.94, 6.192], [7.954, 8.522, 6.053], [10.096, 2.412, 5.804], [4.91, 6.922, 11.746], [0.396, 8.521, 19.125], [5.593, 10.01, 21.271], [1.608, 4.739, 23.073], [8.328, 1.238, 24.455], [3.732, 1.521, 17.597], [4.327, 8.244, 22.879], [3.081, 1.24, 24.464], [5.742, 2.99, 23.354], [2.266, 2.876, 17.446], [4.183, 0.972, 20.837], [4.077, 5.033, 20.78], [9.579, 4.742, 22.868], [2.615, 1.545, 19.768], [9.578, 1.241, 22.872], [4.377, 2.993, 24.831], [4.281, 0.865, 15.852], [4.327, 1.244, 22.876], [0.495, 6.49, 23.354], [8.137, 3.06, 21.068], [5.609, 6.525, 21.277], [0.051, 1.233, 19.12], [9.576, 8.241, 22.869], [1.608, 8.242, 23.074], [7.297, 10.026, 17.185], [9.626, 2.993, 24.829], [7.186, 9.991, 24.878], [7.185, 6.486, 24.883], [9.711, 8.204, 20.73], [5.742, 9.99, 23.356], [5.189, 2.902, 21.032], [-0.091, 4.548, 18.954], [1.935, 2.99, 24.89], [9.343, 4.745, 20.666], [1.459, 10.206, 19.482], [3.207, 6.799, 20.295], [1.936, 9.991, 24.889], [5.44, 2.749, 17.702], [3.08, 8.24, 24.466], [6.857, 1.24, 23.063], [4.327, 4.748, 22.879], [1.607, 1.24, 23.076], [2.448, 10.295, 17.716], [0.494, 2.99, 23.358], [7.678, 1.448, 19.248], [6.727, 6.373, 19.082], [3.053, 9.694, 20.658], [9.626, 9.986, 24.829], [8.331, 8.237, 24.455], [1.242, 3.043, 19.191], [7.184, 2.988, 24.878], [9.213, 1.324, 20.71], [6.818, 10.086, 19.01], [0.494, 9.989, 23.357], [4.49, 8.223, 20.78], [6.858, 4.74, 23.064], [7.097, 6.356, 17.216], [5.04, 11.155, 19.048], [2.516, 4.191, 20.107], [6.854, 8.238, 23.071], [3.08, 4.74, 24.465], [9.626, 6.488, 24.826], [8.33, 4.738, 24.454], [5.27, 4.945, 19.193], [0.177, 2.967, 21.134], [4.377, 6.491, 24.84], [8.375, 9.753, 20.317], [1.934, 6.491, 24.885], [6.49, 3.072, 19.411], [5.77, 8.237, 19.173], [8.382, 6.751, 20.194], [4.379, 9.993, 24.835], [5.74, 6.488, 23.362], [3.478, 9.222, 15.779], [6.606, 1.441, 15.622], [7.202, 8.182, 15.116], [0.268, 10.08, 21.259], [0.95, 5.86, 11.863], [4.354, 4.967, 16.229], [0.163, 6.422, 21.254], [10.075, 10.524, 16.212], [1.628, 6.502, 18.439], [8.397, 5.626, 12.675], [8.827, 4.724, 16.875], [7.813, 4.535, 19.109]]}, "run_times": ["melt and quench of 2 cells with the learned potential PET-MAD, 64 runs (156 atoms): 1,880 to 4,487 s each on 4 vCPUs (AMD EPYC, Intel Xeon).", "r²SCAN relaxation, 124 runs (156 atoms): 123 to 1,184 s each on 16 vCPUs (AMD EPYC, Intel Xeon).", "HSE06 single point, 4 runs (156 atoms): 455 to 1,571 s each on 16 vCPUs (AMD EPYC, Intel Xeon)."]}